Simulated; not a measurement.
{"formula": "Zr3Ni4Bi4", "space_group": "I-42m", "property": "phonon spectrum", "method": {"name": "harmonic phonons by finite displacements in r²SCAN", "program": "The DFT code for the forces and phonopy 4.13 for the interpolation, with our own scripts for the force constants and sums", "known_error": "In our tests of r²SCAN on insulators without moments, the highest optical frequency at Γ, without any longitudinal shift, was typically 1.3% from the measured one (91 crystals) and the entropy at 298 K 1.2% (62), with nine in ten within about 6 and 4%, but one soft polar mode was 30% too low."}, "notes": ["The force constants are from frozen waves at 4 distinct wavevectors, on a superlattice that is at least 12 Å across.", "The LO–TO splitting is from Born charges and ε∞ found by perturbation theory with r²SCAN.", "The optical frequencies at Γ are without the shift of the longitudinal modes.", "The sums over the modes are given whether or not the crystal survives to each temperature, and leave out anharmonicity and thermal expansion.", "An instability between the calculated wavevectors could be missed, as could a weak one to a uniform strain.", "The Debye temperature is that of a Debye spectrum with the same mean frequency, and can lie far from the usual one, which rests on the sound waves.", "The dispersion's lines are in the reciprocal axes of the conventional cell, and run from Γ up to the wave that doubles the primitive cell. A point with * is interpolated, which is least sure for the lowest branches, and can make a real mode imaginary. At ζ = 0 the longitudinal modes have their shift for that direction.", "Wavevectors q are in the reciprocal axes of the conventional cell.", "The vibrations are calculated without spin–orbit coupling, which can shift them with such heavy atoms."], "caution": "The crystal's structure or ground state is in some doubt; see the notes after the results.", "structure": {"cell": {"a": 6.205, "c": 12.228}, "sites": [["Zr", "2a", 0, 0, 0], ["Zr", "4d", 0, 0.5, 0.25], ["Ni", "8i", 0.2345, 0.2345, 0.1301], ["Bi", "4c", 0, 0.5, 0], ["Bi", "4e", 0, 0, 0.2682]], "relaxed_in": "r²SCAN", "starting_structure": "a calculated one from the Open Quantum Materials Database"}, "values": {"has_imaginary_modes": false, "highest_frequency_cm-1": 239, "optical_frequencies_at_gamma_cm-1": [73, 73, 83, 85, 86, 86, 95, 95, 117, 156, 158, 158, 160, 160, 170, 185, 185, 191, 192, 201, 206, 207, 207, 208, 213, 213, 216, 219, 222, 222], "highest_longitudinal_frequency_at_gamma_cm-1": 239, "frequencies_at_zone_boundary_cm-1": {"q = (0, 0, 1)": [51, 51, 62, 62, 75, 82, 82, 82, 89, 89, 90, 118, 143, 151, 160, 162, 162, 164, 164, 184, 184, 200, 203, 207, 207, 212, 212, 213, 216, 221, 221, 227, 232], "q = (1/2, 1/2, 0)": [52, 60, 73, 76, 86, 93, 93, 97, 101, 117, 118, 127, 135, 142, 144, 152, 166, 175, 177, 180, 183, 199, 200, 202, 203, 205, 205, 214, 215, 215, 222, 226, 228], "q = (1/2, 0, 1/2)": [53, 62, 62, 74, 74, 81, 88, 94, 95, 107, 109, 115, 143, 150, 152, 159, 164, 168, 170, 179, 188, 196, 198, 202, 206, 208, 209, 213, 214, 216, 224, 230, 232]}, "dispersion_cm-1": {"(ζ, 0, 0)": {"ζ = 0": [0, 0, 0, 73, 73, 83, 85, 86, 87, 95, 95, 117, 156, 158, 158, 160, 161, 170, 185, 185, 191, 192, 201, 206, 207, 208, 210, 213, 213, 215, 219, 222, 239], "ζ = 1/2*": [55, 57, 61, 73, 77, 83, 84, 89, 98, 109, 111, 120, 144, 144, 157, 160, 164, 167, 170, 176, 189, 197, 199, 201, 205, 207, 210, 213, 215, 218, 226, 227, 232], "ζ = 1": [51, 51, 62, 62, 75, 82, 82, 82, 89, 89, 90, 118, 143, 151, 160, 162, 162, 164, 164, 184, 184, 200, 203, 207, 207, 212, 212, 213, 216, 221, 221, 227, 232]}, "(ζ, ζ, 0)": {"ζ = 0": [0, 0, 0, 73, 73, 83, 85, 86, 87, 95, 95, 117, 156, 158, 158, 160, 161, 170, 185, 185, 191, 192, 201, 206, 207, 208, 210, 213, 213, 215, 219, 222, 239], "ζ = 1/4*": [42, 46, 65, 71, 76, 86, 90, 96, 98, 101, 103, 113, 146, 151, 155, 160, 161, 171, 178, 183, 190, 195, 200, 203, 205, 206, 208, 213, 214, 218, 221, 222, 235], "ζ = 1/2": [52, 60, 73, 76, 86, 93, 93, 97, 101, 117, 118, 127, 135, 142, 144, 152, 166, 175, 177, 180, 183, 199, 200, 202, 203, 205, 205, 214, 215, 215, 222, 226, 228]}, "(0, 0, ζ)": {"ζ = 0": [0, 0, 0, 73, 73, 83, 85, 86, 86, 95, 95, 117, 156, 158, 158, 160, 160, 170, 185, 185, 191, 192, 201, 206, 207, 207, 210, 213, 213, 215, 222, 222, 237], "ζ = 1/2*": [31, 31, 56, 71, 71, 80, 85, 85, 91, 91, 95, 104, 150, 160, 160, 162, 162, 164, 175, 185, 185, 196, 202, 207, 207, 210, 212, 212, 215, 222, 222, 222, 235], "ζ = 1": [51, 51, 62, 62, 75, 82, 82, 82, 89, 89, 90, 118, 143, 151, 160, 162, 162, 164, 164, 184, 184, 200, 203, 207, 207, 212, 212, 213, 216, 221, 221, 227, 232]}}, "density_of_states": {"bin_width_cm-1": 20, "percent_of_modes": [0, 1, 5, 8, 14, 8, 1, 10, 13, 9, 22, 10]}, "mean_frequency_cm-1": 152, "mean_frequency_by_element_cm-1": {"Zr": 171, "Ni": 188, "Bi": 103}, "debye_temperature_of_the_mean_frequency_K": 292, "widest_gap_cm-1": 8, "branch_groups": [{"branches": 12, "range_cm-1": [0, 127], "kinetic_energy_percent": {"Bi": 81, "Zr": 11}}, {"branches": 21, "range_cm-1": [135, 239], "kinetic_energy_percent": {"Ni": 52, "Zr": 37, "Bi": 11}}], "zero_point_energy_meV_per_atom": 28.3, "vibrational_free_energy_meV_per_atom": {"50 K": 28, "100 K": 23, "200 K": 3, "298 K": -29, "600 K": -170, "1000 K": -416}, "vibrational_entropy_J_per_K_mol_atoms": {"50 K": 3.9, "100 K": 12.5, "200 K": 26.3, "298 K": 35.5, "600 K": 52.5, "1000 K": 65.2}, "isochoric_heat_capacity_J_per_K_mol_atoms": {"50 K": 7.9, "100 K": 16.8, "200 K": 22.3, "298 K": 23.7, "600 K": 24.6, "1000 K": 24.8}, "isochoric_specific_heat_at_298_K_J_per_g_K": 0.194, "mean_on_site_force_constant_N_per_m": {"Zr": 169, "Ni": 127, "Bi": 155}, "rms_displacement_along_one_axis_at_298_K_Å": {"Zr": 0.068, "Ni": 0.076, "Bi": 0.074}, "rms_displacement_along_one_axis_at_0_K_Å": {"Zr": 0.035, "Ni": 0.041, "Bi": 0.03}, "rms_displacement_by_axis_at_298_K_Å": {"Zr": {"c": 0.069, "perpendicular to c": 0.068}, "Ni": {"c": 0.076, "perpendicular to c": 0.075}, "Bi": {"c": 0.074, "perpendicular to c": 0.074}}}, "ground_state": {"method": "r²SCAN", "program": "dft", "energy_above_hull_meV_per_atom": 0, "magnetic_order": "none"}, "notes_on_the_results": {"notes": ["The zone's boundary is listed only where a wave doubles the cell. The softest mode there has 71% of its kinetic energy on Bi, 16% on Zr and 13% on Ni, and moves the atoms mostly perpendicular to c.", "The remaining notes are on the crystal's structure and ground state.", "Spin–orbit coupling narrows the gap in r²SCAN little, if at all. In our tests on such compounds of Pb, Bi or Po, that gap was typically 20 to 30% narrower than HSE06's, which may itself be too wide."]}, "run_times": {"this_property": ["r²SCAN single point (11 atoms, 256 k-points): 27 s on 4 vCPUs (AMD EPYC).", "r²SCAN single point, 45 runs: from 22 s (11 atoms, 256 k-points) to 82 s (22 atoms, 128 k-points) on 16 vCPUs, summing to 42 min.", "r²SCAN DFPT permittivity and Born charges with their ground state (11 atoms, 5×5×5 k-mesh, further k-points of its own for the field's response): 46 s on 16 vCPUs (AMD EPYC).", "phonopy, phonon spectrum and thermal properties from given force constants (11 atoms): 5 s on 4 vCPUs (Intel Xeon).", "phonopy, phonon density of states from given force constants (11 atoms): 3 s on 4 vCPUs (Intel Xeon).", "phonopy, phonon dispersion from given force constants (11 atoms): 1 s on 4 vCPUs (Intel Xeon).", "Together these used 11 vCPU-hours."]}}